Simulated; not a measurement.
{"formula": "PuPdGa", "space_group": "P6_3/mmc", "property": "orbital make-up of the electronic states", "method": {"name": "r²SCAN, with Löwdin's projections of the states", "program": "our DFT code", "known_error": "In our tests on 61 crystals, our DFT code and VASP agreed within 0.05 eV on a centre and 1 point on a share nine times in ten, but another choice of orbitals often changes a share by 10 to 60% of itself, and typically moves a centre by 0.1 eV, or by 0.3 for an early metal's d and 0.7 for a metal's p."}, "notes": ["Our DFT code projects the states on free atoms' orbitals, made orthogonal by Löwdin's method, and our own script averages over energy, so counts and shares are approximate.", "A shell's centre is the mean energy of the middle 80% of its filled states, over all its element's atoms, and its marks are the means around their 10% and 90% points. Its count includes its share of the bonds, so a formally empty shell has one too.", "Energies are from the Fermi level, and states are counted down to −12 eV, or −17 for Pu 6d, Ga 4s and Ga 4p. A shell may have gaps between its marks, so its centre is a mean and needn't be a level. Weight in a distant band can pull a mark far out, and the centre too.", "In reality the 5f states of Pu are much changed by spin–orbit coupling and by correlation, which are left out, so their figures are only a rough guide.", "Densities of states are of both spins, and are converged to about 5%, except beside narrow peaks and in dips. Those at the Fermi level are averaged over about 0.1 eV, so beside a steep edge they take in its tail.", "The rest of the states lies in shells that aren't named, such as most elements' outer s, or in no orbital, as between the atoms. Most metals' empty p shells aren't projected on, so their neighbours' counts and shares take in part of that weight.", "The d shell of Pu is wide enough to take in part of the neighbours' states, so its weight in the filled states and at the Fermi level can be too high.", "The remaining notes are on the crystal's structure and ground state.", "A partly filled 5f shell has several states in r²SCAN, and a calculation can end in one that is up to 0.1 eV per atom above the lowest, with another gap and another ranking of the magnetic orders. In our tests, r²SCAN's volumes for metals with moments on plutonium ran from 6% too small to 10% too large.", "The ground state's moments on plutonium are the spins alone, without the orbital moments that spin–orbit coupling brings. The real moments on plutonium, and their order, may be quite different, and in many such metals they vanish.", "DFT can miss strong correlation in the 5f bands of plutonium, so the real states at the Fermi level may be quite different.", "r²SCAN can give a metal moments that are too large, or that the real one lacks, and can choose the wrong order."], "caution": "The crystal's structure or ground state is in some doubt; see the notes after the results.", "structure": {"cell": {"a": 4.538, "c": 6.765}, "sites": [["Pu", "2a", 0, 0, 0], ["Pd", "2c", "1/3", "2/3", 0.25], ["Ga", "2d", "1/3", "2/3", 0.75]], "relaxed_in": "r²SCAN", "starting_structure": "a calculated one from the Alexandria database"}, "values": {"filled_shells": {"Pu 6d": {"electrons_per_atom": 2.4, "centre_eV": -2.93, "lower_mark_eV": -7.0, "upper_mark_eV": -0.5}, "Pu 5f": {"electrons_per_atom": 5.4, "centre_eV": -1.05, "lower_mark_eV": -2.1, "upper_mark_eV": -0.3}, "Pd 4d": {"electrons_per_atom": 9.1, "centre_eV": -3.4, "lower_mark_eV": -4.3, "upper_mark_eV": -2.2}, "Ga 4s": {"electrons_per_atom": 1.1, "centre_eV": -6.37, "lower_mark_eV": -7.6, "upper_mark_eV": -2.0}, "Ga 4p": {"electrons_per_atom": 1.8, "centre_eV": -2.4, "lower_mark_eV": -4.4, "upper_mark_eV": -0.4}}, "states_at_the_fermi_level_per_eV_per_atom": 0.55, "mean_states_per_eV_per_atom_in_ranges_from_the_fermi_level": {"−1.5 to 0 eV": 1.38, "−0.3 to 0 eV": 0.97, "0 to 0.3 eV": 0.86, "0 to 1.5 eV": 0.94}, "shares_at_the_fermi_level_percent": {"Pu 5f": 51, "Ga 4p": 20, "Pu 6d": 16, "Pd 4d": 8, "Ga 4s": 2, "the rest": 4}, "states_at_the_fermi_level_per_eV_per_atom_of_its_element": {"Pu 6d": 0.27, "Pu 5f": 0.84, "Pd 4d": 0.13, "Ga 4s": 0.032, "Ga 4p": 0.33}}, "ground_state": {"method": "r²SCAN", "program": "our DFT code", "energy_above_hull_meV_per_atom": 35, "magnetic_order": "antiferromagnetic"}, "notes_on_the_results": {"notes": ["Within 1.5 eV of the Fermi level the density of states, per eV and atom and averaged over about 0.1 eV, is highest (1.88) at −0.85 eV. It stays above half of that from −1.73 to −0.12 eV, which reaches beyond those 1.5 eV. Within 1.5 eV of the Fermi level it is lowest (0.47) at the upper end of that range.", "The remaining notes are on the crystal's structure and ground state.", "The crystal's relaxation moved far from the starting structure.", "The crystal lies 35 meV per atom above another structure of this formula, one built by analogy with a form of CePdGa, in space group Pnma.", "In its magnetic order, a distortion strains the crystal by up to 0.3% and shifts atoms by up to 0.02 Å, which is averaged out in the structure that is given.", "Spin–orbit coupling takes the ground state's density of states at the Fermi level from 0.55 to 0.71 per eV per atom. So large a change may come from a sharp peak, and is then unreliable."]}, "run_times": {"this_property": ["Our DFT code, r²SCAN single point with density of states (12 atoms, 8×8×8 k-mesh, 15×15×15 k-mesh for the density of states, spin-polarised): 11 min on 16 vCPUs (Intel Xeon)."]}}